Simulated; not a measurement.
{"formula": "Li2CdO2", "space_group": "P-3m1", "property": "electric field gradients and quadrupole couplings", "method": {"name": "r²SCAN", "program": "dft", "known_error": "In our tests on 74 crystals, 83 quadrupole couplings of various elements lay typically 10% from the measured ones, and within 25% four times in five, though small ones can be far off."}, "notes": ["The gradients are for atoms at rest. Vzz is the tensor's principal value of largest size. A coupling is the size of eQVzz/h, for the isotope's tabulated quadrupole moment Q (Stone, IAEA, INDC(NDS)-0833, 2021).", "The remaining notes are on the crystal's structure and ground state.", "The gap in r²SCAN is typically 20 to 30% too narrow, by our tests."], "values": {"sites": {"Li": {"Vzz_1e21_V_per_m2": 0.053, "asymmetry": 0.0, "Vzz_axis": "along c (towards a neighbouring O)", "isotope": "7Li", "quadrupole_coupling_size_MHz": 0.051, "highest_NQR_line_MHz": 0.026}, "Cd": {"Vzz_1e21_V_per_m2": -2.09, "asymmetry": 0.0}, "O": {"Vzz_1e21_V_per_m2": 0.66, "asymmetry": 0.0, "isotope": "17O", "quadrupole_coupling_size_MHz": 0.407, "highest_NQR_line_MHz": 0.122}}}, "structure": {"cell": {"a": 3.279, "c": 5.421}, "sites": [["Li", "2d", "1/3", "2/3", 0.3732], ["Cd", "1a", 0, 0, 0], ["O", "2d", "1/3", "2/3", 0.7381]], "relaxed_in": "r²SCAN", "starting_structure": "a calculated one, made by putting other elements into a structure from the Materials Project or the Crystallography Open Database and relaxing it with the learned potential PET-OMat"}, "ground_state": {"method": "r²SCAN", "program": "dft", "energy_above_hull_meV_per_atom": 0, "magnetic_order": "none"}, "run_times": {"this_property": ["r²SCAN single point with electric field gradients (5 atoms, 847 k-points): 3 s on 4 vCPUs (AMD EPYC)."]}}